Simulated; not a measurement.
{"formula": "LaGdCu2O2S2", "space_group": "P4mm", "property": "Bader charges", "method": {"name": "r²SCAN, with Bader's analysis of the density", "program": "our DFT code", "known_error": "In our tests on over 100 crystals, our DFT code's and VASP's mean charges of an element differed by 0.01 e in the median, and by about 0.3 e at most, in perchlorates, where our DFT code's match a calculation with all the electrons."}, "notes": ["A Bader charge is not an oxidation state: in a salt it's usually smaller, and in an alloy it also counts how the atoms share the space.", "Our own script averages the atoms' charges, and gives any maximum of the density on a bond between two like atoms of a non-metal or metalloid to those atoms.", "The remaining notes are on the crystal's structure and ground state.", "r²SCAN binds monovalent Cu in oxides too weakly against divalent Cu and the metal, by about 0.1 eV for each Cu atom in our test against measurement. So it makes Cu₂O unstable against CuO and Cu, though the real one is stable.", "The gap in r²SCAN is typically 20 to 30% too narrow, by our tests.", "r²SCAN can choose the wrong magnetic order, or give one to a crystal that really has none."], "values": {"mean_charges_e": {"La": 2.04, "Gd": 2.08, "Cu": 0.43, "O": -1.34, "S": -1.15}, "mean_basin_volumes_Å3": {"La": 18.6, "Gd": 15.4, "Cu": 12.6, "O": 12.4, "S": 22.6}}, "structure": {"cell": {"a": 3.913, "c": 8.454}, "sites": [["La", "1a", 0, 0, 0], ["Gd", "1b", 0.5, 0.5, 0.2896], ["Cu", "2c", 0.5, 0, 0.6402], ["O", "2c", 0.5, 0, 0.1549], ["S", "1a", 0, 0, 0.4798], ["S", "1b", 0.5, 0.5, 0.808]], "relaxed_in": "r²SCAN", "starting_structure": "a calculated one from the Open Quantum Materials Database"}, "ground_state": {"method": "r²SCAN", "program": "our DFT code", "energy_above_hull_meV_per_atom": 15, "magnetic_order": "antiferromagnetic"}, "run_times": {"this_property": ["Our DFT code, r²SCAN single point with Bader charges (16 atoms, 150 k-points, spin-polarised): 5.1 min on 4 vCPUs (Intel Xeon)."]}}